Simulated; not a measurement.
{"formula": "Cs2ReOCl5", "space_group": "I4mm", "property": "relaxed structure and formation energy", "method": {"name": "r²SCAN+rVV10", "program": "dft"}, "notes": ["A learned potential took the relaxation's first steps, and DFT finished it. No distortion of lower symmetry was looked for, except any that an order of spins or orbitals brings, so the crystal may be unstable against one.", "The values with spin–orbit coupling rest on a further run, with no atom moved. All the others leave it out.", "The hull is built from a list of measured and predicted phases of these elements, in the same method. Most of those were relaxed by a learned potential and then loosely by DFT, which in a few left the potential's cell as it was.", "In our tests the cohesive energies of 22 transition metals missed by 0.4 eV per atom on average, and a compound carries its elements' errors in proportion.", "A label such as Cl1 counts that element's sites, in the structure's order.", "The formation energy is relative to bcc Cs, hcp Re, O₂ molecules and Cl₂ molecules.", "Our list of phases has no other structure of this formula, so none was compared."], "caution": "Some of these results are doubtful; see the notes after them.", "structure": {"cell": {"a": 7.2, "c": 9.873}, "sites": [["Cs", "4b", 0, 0.5, 0], ["Re", "2a", 0, 0, 0.2285], ["O", "2a", 0, 0, 0.0587], ["Cl", "2a", 0, 0, 0.4798], ["Cl", "8c", 0.2336, 0.2336, 0.25]], "relaxed_in": "r²SCAN+rVV10", "before_relaxation": {"source": "a calculated one from the Alexandria database", "space_group": "I4mm", "cell": {"a": 7.57, "c": 10.126}, "sites": [["Cs", "4b", 0, 0.5, 0], ["Re", "2a", 0, 0, 0.2308], ["O", "2a", 0, 0, 0.0623], ["Cl", "2a", 0, 0, 0.4754], ["Cl", "8c", 0.2241, 0.2241, 0.2503]]}}, "values": {"formation_energy_eV_per_atom": -1.732, "energy_above_hull_meV_per_atom": 51, "cohesive_energy_eV_per_atom": 3.84, "band_gap_eV": 0.9, "gap_is_direct": true, "least_direct_gap_eV": 0.9, "density_g_per_cm3": 4.19, "volume_Å3_per_atom": 28.44, "magnetic_order": "none", "formation_energy_with_spin_orbit_eV_per_atom": -1.73, "band_gap_with_spin_orbit_eV": 0.91, "least_direct_gap_with_spin_orbit_eV": 0.91, "dimensions_of_bonding": 3, "is_polar": true, "nearest_neighbours_Å": {"Re–O": 1.68, "Re–Cl": 2.39, "Cs–Cl": 3.55}, "neighbours": {"Cs": "10 Cl (8 at 3.55 and 2 at 3.61 Å) and 2 O at 3.65 Å [CsCl₁₀O₂ cuboctahedron]", "Re": "1 O at 1.68 Å and 5 Cl (4 at 2.39 and 1 at 2.48 Å) [ReOCl₅ octahedron, uneven bonds, angles 85 to 95°]", "O": "1 Re at 1.68 Å and 4 Cs at 3.65 Å", "Cl1": "1 Re at 2.48 Å and 4 Cs at 3.61 Å", "Cl2": "1 Re at 2.39 Å and 4 Cs at 3.55 Å"}, "lowest_mixture_of_other_formulas": [{"formula": "Cs2ReCl6", "space_group": "Fm-3m", "share_of_atoms": 0.667, "formation_energy_eV_per_atom": -1.718, "structure_is_from": "the Materials Project"}, {"formula": "Cs2ReO3Cl3", "space_group": "Pnma", "share_of_atoms": 0.333, "formation_energy_eV_per_atom": -1.913, "structure_is_from": "the Materials Project"}], "energy_above_that_mixture_meV_per_atom": 51}, "notes_on_the_results": {"notes": ["No moments survive from a start with parallel spins.", "The band gap is direct, at the zone-boundary point k = (0.5, 0.5, 0). Here k is in the reciprocal axes of the conventional cell.", "At its size, the gap in r²SCAN+rVV10 is typically 20 to 40% too narrow, by our tests, and can be under half the real one."], "on_the_method": {"known_error": "On compounds with a large volume per atom in our tests, it missed measured formation enthalpies by 0.06 eV per atom and volumes by 1.7% on average. Its competing phases and elements may have used any of our builds. Put on one zero, their energies agreed within 0.13 meV per atom in nine of ten, but about one magnetic run in fifty ended in another state."}}, "run_times": {"relaxation_and_ground_state": ["The learned potential PET-MAD, first guess at the structure, which DFT may not use (9 atoms): 14 s on 4 vCPUs (Intel Xeon).", "r²SCAN+rVV10 single point, 4 runs (9 atoms): from 10 s (75 k-points) to 23 s (75 k-points, spin-polarised) on 4 vCPUs (Intel Xeon), summing to 68 s.", "r²SCAN+rVV10 relaxation (9 atoms, 75 k-points, 6 steps): 24 s on 4 vCPUs (Intel Xeon).", "r²SCAN+rVV10 single point with band energies (9 atoms, 5×5×5 k-mesh, bands at 61 k-points): 16 s on 16 vCPUs (Intel Xeon).", "r²SCAN+rVV10 single point with band energies (9 atoms, 5×5×5 k-mesh, bands at 17 k-points): 17 s on 4 vCPUs (Intel Xeon).", "r²SCAN+rVV10+SOC single point with band energies (9 atoms, 75 k-points, bands at 8 k-points): 8 s on 16 vCPUs (Intel Xeon).", "Together these used 15 vCPU-minutes."]}}